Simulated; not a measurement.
{"material": "YIr₂ on GaN(0001)", "family": "contacts to nitride semiconductors", "design": {"semiconductor": "GaN", "face": "(0001)", "contact": "YIr2"}, "name": "YIr₂ on GaN(0001)", "semiconductor": "GaN", "semiconductor_face": "(0001)", "contact": "YIr2", "contact_structure": "relaxed from COD 2310885", "contact_space_group": "Fd-3m", "spin": "none, so any magnetic order is left out", "terminating_element": null, "segregated_element": null, "method": "Periodic cells of alternating semiconductor and contact, each with two interfaces and its own orientation of the contact, which takes the strain. The learned potential PET-MAD chose each cell's endings and arrangement. Our DFT code then relaxed all but the semiconductor's middle in r²SCAN (PAW, 480 eV). A barrier joins r²SCAN's Fermi level to the bulk's HSE06 band edges through the electrostatic potential in that middle, with spin–orbit coupling in the valence edge. It is the named face's, and the interface energy is the mean of that face's and the opposite one's. The interface energy is against the bulk semiconductor and the strained contact, whose strain energy is the learned potential's, at the chemical potentials given, which are in the middle of any range that is left free, and against the pure element for any added atoms. That with no reservoir has each cell at the potentials that favour it least, of those that the two crystals allow. A relaxation has settled once its forces are under 0.12 eV/Å and the next step promises under 0.03 eV, or once they are under 0.35 eV/Å and two steps have gained under 0.03 eV.", "check_against_measurements": {"summary": "This method failed its comparison with measurements on such contacts. Against published electron barriers of 13 contacts on GaN and AlN, it was 1.16 eV off (root mean square), though studies of n-type and p-type layers differ by more than that among themselves. Within one study, the difference between two contacts was 1.00 eV off, which is worse than the 0.42 eV of predicting none. AlGaN₂, BN, most compounds and interface energies are unchecked. That comparison came before the search was made to favour stoichiometric faces, and a rerun of most of its cases was still worse than predicting none. The calculated gaps of GaN and AlN are 3.15 and 5.61 eV, against a measured 3.43 (Liu et al., MRS Proceedings) and 6.02 (Physical Review B 82, 075208, 2010). So these values are this method's, and aren't known to be a real contact's.", "properties": {}}, "notes": ["with one cell, the barrier is that of the arrangement found, and another search could give a different one", "on this polar face the barrier is rough, as the potential's slope in the semiconductor's middle is followed in a straight line to the face", "every interface is clean and at 0 K; the search lets the outer 3 to 4 Å of each crystal mix, which for a reactive metal can take up most or all of the contact, as that may be only 11 Å thick", "the search is short and can miss the lowest arrangement, and the barriers have no image lowering or band bending", "the k-mesh is shifted to leave out the zone's centre, so states at a band's very edge aren't sampled; a negative barrier means that the Fermi level lies in the band, and its size is rough", "VASP supplied the band edges' small steps from the k-mesh to the true extrema, and the spin–orbit shift", "in choosing the cells, any more or less N than a stoichiometric face has was priced at whichever end of the semiconductor's range of chemical potentials favours it least", "the search could add or remove outer atoms, so the element that meets the contact needn't be the one that usually ends this face"], "electron_barrier_eV": 1.56, "hole_barrier_eV": 1.59, "hse06_band_gap_eV": 3.15, "interface_energy_J_per_m2": 0.87, "interface_energy_with_no_reservoir_J_per_m2": 1.47, "values_are": "means over the cells", "cells_without_a_result": 0, "barrier_standard_error_eV": 0.27, "barrier_standard_error_is": "from the 0.27 eV by which such a contact's cells usually scatter", "chemical_potentials_against_the_elements_eV": {"Ga": -0.65, "N": -0.65, "Y": -1.33, "Ir": -0.66}, "cells": [{"contact_face": "(111)", "contact_strains_percent": [3.6, 3.6], "area_angstrom2": 26.4, "formula": "Ga26Ir11N26Y7", "electron_barrier_eV": 1.56, "hole_barrier_eV": 1.59, "interface_energy_J_per_m2": 0.87, "rough_electron_barrier_at_the_opposite_face_eV": 0.19, "k_mesh": [6, 6, 1], "largest_force_eV_per_angstrom": 0.114, "relaxation_settled": true, "thickest_mixed_layer_angstrom": 0.0, "contact_atoms": 18, "contact_atoms_over_3.6_angstrom_from_the_semiconductors": 12, "structure_from_the_learned_potential": {"lattice_angstrom": [[0.0, 5.523, 0.0], [-4.783, -2.761, 0.0], [0.163, -1.775, 36.074]], "species": ["Ir", "Ir", "Ir", "Y", "Y", "N", "N", "N", "Ga", "Ga", "Ga", "N", "N", "N", "Ga", "Ga", "Ga", "N", "N", "N", "Ga", "Ga", "Ga", "N", "N", "N", "Ga", "Ga", "Ga", "N", "N", "N", "Ga", "Ga", "Ga", "N", "N", "N", "Ga", "Ga", "Ga", "N", "N", "N", "Ga", "Ga", "Ga", "N", "N", "Ga", "N", "Ga", "Ga", "N", "N", "Ga", "Ga", "Y", "Ir", "Ir", "Ir", "Y", "Ir", "Y", "Ir", "Ir", "Ir", "Y", "Ir", "Y"], "cartesian_positions_angstrom": [[-4.698, -1.824, -14.533], [-2.419, -0.524, -14.535], [-2.438, 2.378, -14.529], [-4.778, 0.92, -12.853], [-1.59, 0.92, -12.259], [-0.044, 5.482, -10.783], [-3.196, 0.063, -10.783], [-1.532, 2.74, -10.784], [-1.622, 4.542, -10.031], [-3.221, 1.899, -10.03], [-4.71, -0.916, -10.03], [-1.601, -0.927, -8.108], [-3.188, 1.854, -8.108], [-4.768, -0.924, -8.108], [-1.587, 2.758, -7.448], [-0.004, 0.001, -7.448], [-3.183, 0.008, -7.448], [-3.186, 0.002, -5.515], [-0.001, 0.0, -5.515], [-1.592, 2.76, -5.515], [0.002, 1.842, -4.86], [-1.593, -0.92, -4.86], [-3.187, 1.842, -4.86], [0.0, 1.841, -2.917], [-1.594, -0.92, -2.917], [-3.188, 1.841, -2.917], [-3.188, 0.0, -2.277], [0.0, 0.0, -2.277], [-1.594, 2.761, -2.277], [-3.188, 0.0, -0.32], [0.0, 0.0, -0.32], [-1.594, 2.761, -0.32], [0.0, 1.841, 0.32], [-1.594, -0.92, 0.32], [-3.188, 1.841, 0.32], [0.0, 1.841, 2.277], [-1.594, -0.92, 2.277], [-3.188, 1.841, 2.277], [-3.188, 0.0, 2.917], [0.0, 0.0, 2.917], [-1.594, 2.761, 2.917], [-3.187, -0.002, 4.923], [-0.003, -0.002, 4.882], [-1.596, 2.762, 4.883], [-0.024, 1.828, 5.488], [-1.571, -0.935, 5.5], [-3.191, 1.866, 5.489], [-0.019, 1.834, 7.478], [-3.197, 1.858, 7.479], [-3.191, -0.002, 7.754], [-1.577, 4.589, 7.513], [-1.602, 2.744, 8.201], [-4.776, -2.748, 8.204], [-1.61, 2.64, 10.085], [-4.703, 2.817, 10.091], [-3.175, 1.932, 10.989], [-0.104, 1.74, 11.02], [-1.406, 4.47, 11.469], [-3.826, 0.316, 12.833], [-1.52, 1.75, 13.234], [-3.805, 3.11, 13.264], [-1.453, 4.593, 14.726], [-4.623, -0.811, 15.202], [-3.066, 1.839, 15.749], [-3.024, -0.88, 17.35], [-0.626, 0.522, 17.351], [-0.659, 3.273, 17.36], [-3.025, 1.908, 18.909], [-1.422, 4.692, 19.506], [-4.616, -0.847, 19.945]]}, "structure_relaxed_in_r2scan": {"lattice_angstrom": [[0.0, 5.523, 0.0], [-4.783, -2.761, 0.0], [0.156, -1.826, 35.88]], "species": ["Ir", "Ir", "Ir", "Y", "Y", "N", "N", "N", "Ga", "Ga", "Ga", "N", "N", "N", "Ga", "Ga", "Ga", "N", "N", "N", "Ga", "Ga", "Ga", "N", "N", "N", "Ga", "Ga", "Ga", "N", "N", "N", "Ga", "Ga", "Ga", "N", "N", "N", "Ga", "Ga", "Ga", "N", "N", "N", "Ga", "Ga", "Ga", "N", "N", "Ga", "N", "Ga", "Ga", "N", "N", "Ga", "Ga", "Y", "Ir", "Ir", "Ir", "Y", "Ir", "Y", "Ir", "Ir", "Ir", "Y", "Ir", "Y"], "cartesian_positions_angstrom": [[-4.715, -1.873, -14.567], [-2.442, -0.531, -14.552], [-2.426, 2.352, -14.57], [-4.782, 0.912, -12.955], [-1.592, 0.919, -12.296], [-0.053, 5.487, -10.756], [-3.194, 0.062, -10.758], [-1.538, 2.732, -10.758], [-1.624, 4.543, -10.036], [-3.225, 1.894, -10.036], [-4.719, -0.917, -10.035], [-1.604, -0.928, -8.094], [-3.19, 1.852, -8.094], [-4.772, -0.925, -8.094], [-1.591, 2.756, -7.452], [-0.006, -0.002, -7.453], [-3.187, 0.005, -7.452], [-3.188, 0.002, -5.508], [-0.002, -0.001, -5.509], [-1.593, 2.76, -5.508], [0.0, 1.84, -4.863], [-1.595, -0.921, -4.863], [-3.189, 1.841, -4.863], [0.0, 1.841, -2.917], [-1.594, -0.92, -2.917], [-3.188, 1.841, -2.917], [-3.188, 0.0, -2.277], [0.0, 0.0, -2.277], [-1.594, 2.761, -2.277], [-3.188, 0.0, -0.32], [0.0, 0.0, -0.32], [-1.594, 2.761, -0.32], [0.0, 1.841, 0.32], [-1.594, -0.92, 0.32], [-3.188, 1.841, 0.32], [0.0, 1.841, 2.277], [-1.594, -0.92, 2.277], [-3.188, 1.841, 2.277], [-3.188, 0.0, 2.917], [0.0, 0.0, 2.917], [-1.594, 2.761, 2.917], [-3.183, -0.0, 4.85], [-0.003, 0.001, 4.865], [-1.592, 2.767, 4.866], [0.011, 1.849, 5.503], [-1.601, -0.914, 5.522], [-3.189, 1.834, 5.498], [0.017, 1.853, 7.444], [-3.191, 1.835, 7.434], [-3.194, 0.016, 8.169], [-1.6, 4.608, 7.486], [-1.594, 2.741, 8.078], [-4.767, -2.746, 8.083], [-1.601, 2.596, 9.99], [-4.681, 2.782, 10.003], [-3.189, 1.729, 10.712], [-0.032, 1.771, 10.802], [-1.541, 4.504, 11.162], [-3.892, 0.281, 12.777], [-1.555, 1.692, 13.031], [-3.84, 3.034, 13.046], [-1.471, 4.53, 14.485], [-4.631, -0.926, 15.022], [-3.073, 1.77, 15.535], [-3.041, -0.989, 17.13], [-0.663, 0.426, 17.136], [-0.691, 3.183, 17.127], [-3.051, 1.812, 18.692], [-1.441, 4.598, 19.274], [-4.637, -0.936, 19.686]]}}], "notes_on_the_results": {"notes": ["the search could add or remove atoms at the chemical potentials given, as if from a reservoir, and the interface energy includes what that gained; had the two crystals been their only source, with pure elements left over, the same cells would give 1.47 J/m², or less if those elements reacted in turn"]}, "run_times": ["structure search with the learned potential PET-MAD (70 atoms): 328 s on 16 vCPUs (AMD EPYC).", "r²SCAN relaxation in our DFT code (70 atoms): 205 s on 16 vCPUs (AMD EPYC).", "r²SCAN single point in our DFT code (70 atoms): 316 s on 16 vCPUs (Intel Xeon)."]}